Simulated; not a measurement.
{"material": "amorphous TbYO₃ on GaN", "family": "amorphous insulators on GaN and silicon carbide", "design": {"channel": "GaN", "host": "Tb", "guest": "Y", "share": 0.5, "nitrogen": 0}, "what": "one periodic stack of partly crystallised TbYO₃ and GaN(0001), with two interfaces", "formula": "Ga120Tb20Y20H18N120O69", "method": "Quenched from the melt with the learned potential PET-MAD, and partly relaxed in r²SCAN (our DFT code) with the channel's inner planes held. The barriers use this stack's line-up, HSE06 edges for the channel, and dielectric-dependent PBE0 edges for the vibrating glass. The channel is two mirrored halves, whose backs are capped with hydrogen and face each other across a gap.", "check_against_measurements": {"summary": "Barriers for holes were compared with 18 photoemission values from three groups, mostly of simple oxides on GaN. A change of insulator within one group's values was 0.63 eV off, against 1.03 eV for predicting no change, but among the metal oxides alone it was hardly better than predicting no change. Barriers for electrons failed the same check (1.6 eV off, no better than no change), and oxynitrides, the interface's own dipole and the other properties are unchecked.", "properties": {"barrier for holes": {"bar": "missed, with an error in a change of 0.63 eV, where 0.5 was allowed and predicting no change gives 1.03", "least_change_taken_as_resolved": "0.65 eV"}}, "failed": {"barrier for electrons": "an error in a change of 1.63 eV, against a bar of 0.50 and 1.60 for predicting no change"}}, "known_limit": "Against 12 measured cases on GaN and SiC, ten of this method's conduction edges were within about 0.8 eV, as often high as low. MgO's was about 3 eV too low, and that of an oxide of Al and Ti 1.5 eV too high. So a change in the barrier for electrons between insulators was no better than predicting none. Where our DFT code holds a lanthanide's 4f shell in the core, it uses pslibrary's PAW files with an added f projector. That projector was set by agreement with VASP, so a repeat in VASP isn't wholly independent.", "caveats": ["The learned potential treated Tb as Y. DFT has Tb with its 4f shell in the core, so the edges leave out any 4f levels.", "By our own rule, a cell is partly crystallised if its cations' strongest Bragg peak is over half a perfect crystal's. Glassy ones have 0.15 to 0.4 of it, and some lie between.", "The hybrid's gaps of these glasses can miss those of real films by about 2 eV either way. Silica's is 9.9 eV against a measured 8.9 (Afanas'ev and Stesmans, 2000), and MgO's barriers on GaN are 2.3 eV for holes and 0.1 for electrons, against a measured 1.2 and 2.8 (Supardan and colleagues, 2019)."], "quench_ps": 13.8, "partly_crystallised": true, "strongest_bragg_peak_of_the_cations": 0.539, "barriers_ev": {"electrons": 0.927, "holes": 1.546}, "r2scan_gap_at_one_k_point_ev": 2.355, "largest_force_left_ev_angstrom": 0.114, "structure_from_learned_potential": {"lattice_angstrom": [[9.567, 5.524, 0.0], [-9.567, 5.524, 0.0], [0.0, 0.0, 45.719]], "sites_fractional": [["Ga", 0.9959, 0.4936, 0.6142], ["Ga", 0.1664, 0.8322, 0.614], ["Ga", 0.9849, 0.9829, 0.6119], ["Ga", 0.1659, 0.3281, 0.6146], ["Ga", 0.3338, 0.6607, 0.6141], ["Ga", 0.328, 0.1624, 0.6148], ["Ga", 0.508, 0.5016, 0.6145], ["Ga", 0.6633, 0.835, 0.6111], ["Ga", 0.4961, 0.9953, 0.6143], ["Ga", 0.6639, 0.3295, 0.616], ["Ga", 0.8374, 0.6612, 0.6111], ["Ga", 0.835, 0.1639, 0.6151], ["N", 0.1649, 0.6617, 0.6009], ["N", 0.3325, 0.9991, 0.5999], ["N", 0.1582, 0.1577, 0.6006], ["N", 0.3348, 0.4941, 0.6006], ["N", 0.493, 0.8294, 0.5989], ["N", 0.4975, 0.3289, 0.601], ["N", 0.671, 0.6685, 0.599], ["N", 0.8299, 0.0002, 0.5981], ["N", 0.6655, 0.1629, 0.6012], ["N", 0.8303, 0.4903, 0.5991], ["N", 0.0019, 0.8279, 0.598], ["N", 0.0015, 0.331, 0.6003], ["Ga", 0.1664, 0.666, 0.5576], ["Ga", 0.3334, 0.0001, 0.5573], ["Ga", 0.1659, 0.1657, 0.5575], ["Ga", 0.3336, 0.4991, 0.5575], ["Ga", 0.4985, 0.8331, 0.5566], ["Ga", 0.5, 0.3326, 0.5578], ["Ga", 0.667, 0.6667, 0.5566], ["Ga", 0.8331, 0.0009, 0.5562], ["Ga", 0.6667, 0.1664, 0.558], ["Ga", 0.8328, 0.4978, 0.5567], ["Ga", 0.0008, 0.8329, 0.556], ["Ga", 0.0002, 0.3329, 0.5574], ["N", 0.0, 0.5, 0.5429], ["N", 0.1667, 0.8333, 0.5429], ["N", 0.0, 0.0, 0.5429], ["N", 0.1667, 0.3333, 0.5429], ["N", 0.3333, 0.6667, 0.5429], ["N", 0.3333, 0.1667, 0.5429], ["N", 0.5, 0.5, 0.5429], ["N", 0.6667, 0.8333, 0.5429], ["N", 0.5, 0.0, 0.5429], ["N", 0.6667, 0.3333, 0.5429], ["N", 0.8333, 0.6667, 0.5429], ["N", 0.8333, 0.1667, 0.5429], ["Ga", 0.0, 0.5, 0.5001], ["Ga", 0.1667, 0.8333, 0.5001], ["Ga", 0.0, 0.0, 0.5001], ["Ga", 0.1667, 0.3333, 0.5001], ["Ga", 0.3333, 0.6667, 0.5001], ["Ga", 0.3333, 0.1667, 0.5001], ["Ga", 0.5, 0.5, 0.5001], ["Ga", 0.6667, 0.8333, 0.5001], ["Ga", 0.5, 0.0, 0.5001], ["Ga", 0.6667, 0.3333, 0.5001], ["Ga", 0.8333, 0.6667, 0.5001], ["Ga", 0.8333, 0.1667, 0.5001], ["N", 0.1667, 0.6667, 0.4861], ["N", 0.3333, 1.0, 0.4861], ["N", 0.1667, 0.1667, 0.4861], ["N", 0.3333, 0.5, 0.4861], ["N", 0.5, 0.8333, 0.4861], ["N", 0.5, 0.3333, 0.4861], ["N", 0.6667, 0.6667, 0.4861], ["N", 0.8333, 1.0, 0.4861], ["N", 0.6667, 0.1667, 0.4861], ["N", 0.8333, 0.5, 0.4861], ["N", 0.0, 0.8333, 0.4861], ["N", 1.0, 0.3333, 0.4861], ["Ga", 0.1667, 0.6667, 0.4433], ["Ga", 0.3333, 1.0, 0.4433], ["Ga", 0.1667, 0.1667, 0.4433], ["Ga", 0.3333, 0.5, 0.4433], ["Ga", 0.5, 0.8333, 0.4433], ["Ga", 0.5, 0.3333, 0.4433], ["Ga", 0.6667, 0.6667, 0.4433], ["Ga", 0.8333, 1.0, 0.4433], ["Ga", 0.6667, 0.1667, 0.4433], ["Ga", 0.8333, 0.5, 0.4433], ["Ga", 0.0, 0.8333, 0.4433], ["Ga", 1.0, 0.3333, 0.4433], ["N", 0.0, 0.5, 0.4293], ["N", 0.1667, 0.8333, 0.4293], ["N", 0.0, 0.0, 0.4293], ["N", 0.1667, 0.3333, 0.4293], ["N", 0.3333, 0.6667, 0.4293], ["N", 0.3333, 0.1667, 0.4293], ["N", 0.5, 0.5, 0.4293], ["N", 0.6667, 0.8333, 0.4293], ["N", 0.5, 0.0, 0.4293], ["N", 0.6667, 0.3333, 0.4293], ["N", 0.8333, 0.6667, 0.4293], ["N", 0.8333, 0.1667, 0.4293], ["Ga", 0.0, 0.5, 0.3865], ["Ga", 0.1667, 0.8333, 0.3865], ["Ga", 0.0, 0.0, 0.3865], ["Ga", 0.1667, 0.3333, 0.3865], ["Ga", 0.3333, 0.6667, 0.3865], ["Ga", 0.3333, 0.1667, 0.3865], ["Ga", 0.5, 0.5, 0.3865], ["Ga", 0.6667, 0.8333, 0.3865], ["Ga", 0.5, 0.0, 0.3865], ["Ga", 0.6667, 0.3333, 0.3865], ["Ga", 0.8333, 0.6667, 0.3865], ["Ga", 0.8333, 0.1667, 0.3865], ["N", 0.1667, 0.6667, 0.3725], ["N", 0.3333, 1.0, 0.3725], ["N", 0.1667, 0.1667, 0.3725], ["N", 0.3333, 0.5, 0.3725], ["N", 0.5, 0.8333, 0.3725], ["N", 0.5, 0.3333, 0.3725], ["N", 0.6667, 0.6667, 0.3725], ["N", 0.8333, 1.0, 0.3725], ["N", 0.6667, 0.1667, 0.3725], ["N", 0.8333, 0.5, 0.3725], ["N", 0.0, 0.8333, 0.3725], ["N", 1.0, 0.3333, 0.3725], ["H", 0.3333, 1.0, 0.3502], ["H", 0.1667, 0.1667, 0.3502], ["H", 0.3333, 0.5, 0.3502], ["H", 0.5, 0.8333, 0.3502], ["H", 0.6667, 0.6667, 0.3502], ["H", 0.6667, 0.1667, 0.3502], ["H", 0.8333, 0.5, 0.3502], ["H", 0.0, 0.8333, 0.3502], ["H", 1.0, 0.3333, 0.3502], ["Ga", 0.0044, 0.5024, 0.9995], ["Ga", 0.1732, 0.8367, 0.9999], ["Ga", 0.0013, 0.9995, 0.0014], ["Ga", 0.1687, 0.3357, 0.9987], ["Ga", 0.3376, 0.6698, 0.9969], ["Ga", 0.3379, 0.1707, 0.0087], ["Ga", 0.5044, 0.5041, 0.0011], ["Ga", 0.6704, 0.8369, 0.9991], ["Ga", 0.5048, 0.0054, 0.9983], ["Ga", 0.673, 0.3381, 0.9998], ["Ga", 0.8379, 0.6706, 0.0003], ["Ga", 0.8359, 0.1706, 0.9969], ["N", 0.1734, 0.6696, 0.0135], ["N", 0.3389, 0.0038, 0.0145], ["N", 0.1698, 0.1705, 0.0143], ["N", 0.3345, 0.502, 0.0132], ["N", 0.5019, 0.8369, 0.0127], ["N", 0.505, 0.3372, 0.0151], ["N", 0.6709, 0.671, 0.0142], ["N", 0.8358, 0.005, 0.0136], ["N", 0.6697, 0.1694, 0.0134], ["N", 0.8379, 0.5038, 0.0143], ["N", 0.0057, 0.8349, 0.0147], ["N", 0.0029, 0.3338, 0.0133], ["Ga", 0.1679, 0.6664, 0.0561], ["Ga", 0.3342, 0.9981, 0.0577], ["Ga", 0.1651, 0.1675, 0.0577], ["Ga", 0.3329, 0.5008, 0.0561], ["Ga", 0.4999, 0.8332, 0.0558], ["Ga", 0.5031, 0.3359, 0.058], ["Ga", 0.6679, 0.6682, 0.0567], ["Ga", 0.8327, 0.0011, 0.0562], ["Ga", 0.6675, 0.1667, 0.056], ["Ga", 0.8345, 0.5008, 0.0566], ["Ga", 0.0006, 0.8329, 0.0569], ["Ga", 0.9996, 0.3329, 0.056], ["N", 0.0, 0.5, 0.0708], ["N", 0.1667, 0.8333, 0.0708], ["N", 0.0, 0.0, 0.0708], ["N", 0.1667, 0.3333, 0.0708], ["N", 0.3333, 0.6667, 0.0708], ["N", 0.3333, 0.1667, 0.0708], ["N", 0.5, 0.5, 0.0708], ["N", 0.6667, 0.8333, 0.0708], ["N", 0.5, 0.0, 0.0708], ["N", 0.6667, 0.3333, 0.0708], ["N", 0.8333, 0.6667, 0.0708], ["N", 0.8333, 0.1667, 0.0708], ["Ga", 0.0, 0.5, 0.1136], ["Ga", 0.1667, 0.8333, 0.1136], ["Ga", 0.0, 0.0, 0.1136], ["Ga", 0.1667, 0.3333, 0.1136], ["Ga", 0.3333, 0.6667, 0.1136], ["Ga", 0.3333, 0.1667, 0.1136], ["Ga", 0.5, 0.5, 0.1136], ["Ga", 0.6667, 0.8333, 0.1136], ["Ga", 0.5, 0.0, 0.1136], ["Ga", 0.6667, 0.3333, 0.1136], ["Ga", 0.8333, 0.6667, 0.1136], ["Ga", 0.8333, 0.1667, 0.1136], ["N", 0.1667, 0.6667, 0.1276], ["N", 0.3333, 1.0, 0.1276], ["N", 0.1667, 0.1667, 0.1276], ["N", 0.3333, 0.5, 0.1276], ["N", 0.5, 0.8333, 0.1276], ["N", 0.5, 0.3333, 0.1276], ["N", 0.6667, 0.6667, 0.1276], ["N", 0.8333, 1.0, 0.1276], ["N", 0.6667, 0.1667, 0.1276], ["N", 0.8333, 0.5, 0.1276], ["N", 0.0, 0.8333, 0.1276], ["N", 1.0, 0.3333, 0.1276], ["Ga", 0.1667, 0.6667, 0.1704], ["Ga", 0.3333, 1.0, 0.1704], ["Ga", 0.1667, 0.1667, 0.1704], ["Ga", 0.3333, 0.5, 0.1704], ["Ga", 0.5, 0.8333, 0.1704], ["Ga", 0.5, 0.3333, 0.1704], ["Ga", 0.6667, 0.6667, 0.1704], ["Ga", 0.8333, 1.0, 0.1704], ["Ga", 0.6667, 0.1667, 0.1704], ["Ga", 0.8333, 0.5, 0.1704], ["Ga", 0.0, 0.8333, 0.1704], ["Ga", 1.0, 0.3333, 0.1704], ["N", 0.0, 0.5, 0.1844], ["N", 0.1667, 0.8333, 0.1844], ["N", 0.0, 0.0, 0.1844], ["N", 0.1667, 0.3333, 0.1844], ["N", 0.3333, 0.6667, 0.1844], ["N", 0.3333, 0.1667, 0.1844], ["N", 0.5, 0.5, 0.1844], ["N", 0.6667, 0.8333, 0.1844], ["N", 0.5, 0.0, 0.1844], ["N", 0.6667, 0.3333, 0.1844], ["N", 0.8333, 0.6667, 0.1844], ["N", 0.8333, 0.1667, 0.1844], ["Ga", 0.0, 0.5, 0.2272], ["Ga", 0.1667, 0.8333, 0.2272], ["Ga", 0.0, 0.0, 0.2272], ["Ga", 0.1667, 0.3333, 0.2272], ["Ga", 0.3333, 0.6667, 0.2272], ["Ga", 0.3333, 0.1667, 0.2272], ["Ga", 0.5, 0.5, 0.2272], ["Ga", 0.6667, 0.8333, 0.2272], ["Ga", 0.5, 0.0, 0.2272], ["Ga", 0.6667, 0.3333, 0.2272], ["Ga", 0.8333, 0.6667, 0.2272], ["Ga", 0.8333, 0.1667, 0.2272], ["N", 0.1667, 0.6667, 0.2412], ["N", 0.3333, 1.0, 0.2412], ["N", 0.1667, 0.1667, 0.2412], ["N", 0.3333, 0.5, 0.2412], ["N", 0.5, 0.8333, 0.2412], ["N", 0.5, 0.3333, 0.2412], ["N", 0.6667, 0.6667, 0.2412], ["N", 0.8333, 1.0, 0.2412], ["N", 0.6667, 0.1667, 0.2412], ["N", 0.8333, 0.5, 0.2412], ["N", 0.0, 0.8333, 0.2412], ["N", 1.0, 0.3333, 0.2412], ["H", 0.3333, 1.0, 0.2635], ["H", 0.1667, 0.1667, 0.2635], ["H", 0.3333, 0.5, 0.2635], ["H", 0.5, 0.8333, 0.2635], ["H", 0.6667, 0.6667, 0.2635], ["H", 0.6667, 0.1667, 0.2635], ["H", 0.8333, 0.5, 0.2635], ["H", 0.0, 0.8333, 0.2635], ["H", 1.0, 0.3333, 0.2635], ["Y", 0.0574, 0.8616, 0.866], ["Tb", 0.4742, 0.3257, 0.875], ["O", 0.8451, 0.6821, 0.9597], ["O", 0.669, 0.3508, 0.9604], ["O", 0.3642, 0.6691, 0.9562], ["O", 0.6491, 0.8436, 0.6505], ["Tb", 0.242, 0.6345, 0.7446], ["O", 0.6641, 0.987, 0.709], ["O", 0.4416, 0.007, 0.8061], ["O", 0.5136, 0.5238, 0.8976], ["Tb", 0.7018, 0.1523, 0.8059], ["O", 0.1768, 0.8353, 0.6543], ["O", 0.5419, 0.5278, 0.654], ["Tb", 0.4325, 0.9779, 0.7547], ["O", 0.886, 0.8983, 0.8561], ["Y", 0.0253, 0.6909, 0.9352], ["O", 0.018, 0.6053, 0.7176], ["O", 0.6278, 0.9821, 0.8407], ["O", 0.4569, 0.2978, 0.8265], ["Tb", 0.7337, 0.7299, 0.6715], ["Y", 0.5034, 0.8206, 0.6832], ["O", 0.2096, 0.805, 0.7644], ["Y", 0.427, 0.9397, 0.8582], ["Y", 0.9882, 0.7695, 0.7387], ["Tb", 0.174, 0.1475, 0.7426], ["O", 0.6722, 0.3284, 0.6566], ["O", 0.3484, 0.1276, 0.7622], ["Tb", 0.8865, 0.4213, 0.7559], ["O", 0.6762, 0.7464, 0.8137], ["O", 0.8336, 0.1938, 0.9571], ["O", 0.8263, 0.323, 0.7106], ["O", 0.1722, 0.3268, 0.9574], ["O", 0.296, 0.1442, 0.6549], ["Y", 0.5161, 0.803, 0.8067], ["O", 0.131, 0.9739, 0.7117], ["O", 0.3039, 0.794, 0.9003], ["O", 0.2014, 0.5015, 0.7058], ["O", 0.0155, 0.5131, 0.9599], ["Tb", 0.0558, 0.3031, 0.8021], ["O", 0.1961, 0.4321, 0.8983], ["O", 0.5725, 0.4902, 0.7657], ["O", 0.5405, 0.6638, 0.7047], ["O", 0.0127, 0.001, 0.9622], ["Tb", 0.8472, 0.8722, 0.93], ["Tb", 0.3654, 0.4663, 0.683], ["O", 0.0988, 0.509, 0.7812], ["Tb", 0.5203, 0.8532, 0.9307], ["O", 0.7875, 0.6502, 0.7134], ["Tb", 0.299, 0.0957, 0.8107], ["Y", 0.8149, 0.0521, 0.7417], ["O", 0.9007, 0.1339, 0.8265], ["O", 0.3391, 0.3076, 0.7162], ["O", 0.3293, 0.8204, 0.71], ["Y", 0.3235, 0.0052, 0.6838], ["Y", 0.1945, 0.6083, 0.8757], ["O", 0.3558, 0.205, 0.9163], ["Tb", 0.0084, 0.3275, 0.6859], ["Tb", 0.6683, 0.5115, 0.9326], ["O", 0.0409, 0.6581, 0.8515], ["Y", 0.8126, 0.0608, 0.8724], ["O", 0.8354, 0.2561, 0.8925], ["Tb", 0.8267, 0.5025, 0.6834], ["Tb", 0.0897, 0.6942, 0.8044], ["O", 0.0764, 0.8913, 0.8147], ["Tb", 0.3249, 0.9901, 0.9235], ["Y", 0.3559, 0.4946, 0.9326], ["O", 0.8516, 0.1758, 0.6554], ["O", 0.811, 0.367, 0.8242], ["Y", 0.5155, 0.3051, 0.7394], ["O", 0.6354, 0.9787, 0.7733], ["O", 0.5008, 0.1262, 0.7139], ["O", 0.9346, 0.9314, 0.6509], ["O", 0.4876, 0.9921, 0.6556], ["O", 0.6724, 0.8546, 0.8981], ["O", 0.6769, 0.8447, 0.959], ["Y", 0.6729, 0.2042, 0.9294], ["O", 0.1257, 0.1613, 0.7891], ["O", 0.0136, 0.1609, 0.7134], ["Y", 0.1431, 0.1426, 0.9297], ["O", 0.8977, 0.6127, 0.7775], ["O", 0.5304, 0.0334, 0.9005], ["O", 0.5031, 0.0162, 0.9576], ["O", 0.6535, 0.3561, 0.8996], ["Y", 0.0036, 0.3534, 0.9274], ["Y", 0.9015, 0.9332, 0.8084], ["O", 0.0066, 0.5352, 0.9031], ["O", 0.2876, 0.0284, 0.8598], ["O", 0.9929, 0.4871, 0.656], ["O", 0.4399, 0.6971, 0.7644], ["O", 0.3306, 0.7224, 0.837], ["O", 0.166, 0.3149, 0.6562], ["O", 0.201, 0.8496, 0.9605], ["O", 0.3343, 0.6478, 0.6549], ["O", 0.1007, 0.9173, 0.9126], ["O", 0.8618, 0.8851, 0.7571], ["Tb", 0.6697, 0.1547, 0.6807], ["O", 0.848, 0.6454, 0.6507], ["Y", 0.0914, 0.0927, 0.674], ["Y", 0.63, 0.6854, 0.7487], ["Y", 0.6665, 0.4537, 0.8053], ["O", 0.8939, 0.2344, 0.771], ["O", 0.6888, 0.5153, 0.8509], ["O", 0.507, 0.4929, 0.9616], ["Y", 0.6869, 0.6982, 0.8669], ["Tb", 0.837, 0.4506, 0.8693], ["Tb", 0.1671, 0.6641, 0.6776], ["O", 0.9593, 0.0912, 0.9079], ["O", 0.6658, 0.2932, 0.7712], ["O", 0.8321, 0.6894, 0.9014]]}, "structure_after_r2scan": {"lattice_angstrom": [[9.567, 5.524, 0.0], [-9.567, 5.524, 0.0], [0.0, 0.0, 45.719]], "sites_fractional": [["Ga", 0.9936, 0.4934, 0.614], ["Ga", 0.1652, 0.8335, 0.6138], ["Ga", 0.9835, 0.9835, 0.6119], ["Ga", 0.1641, 0.328, 0.6145], ["Ga", 0.3317, 0.6605, 0.614], ["Ga", 0.3265, 0.1629, 0.615], ["Ga", 0.5074, 0.5022, 0.6146], ["Ga", 0.6611, 0.8351, 0.611], ["Ga", 0.4938, 0.9947, 0.6143], ["Ga", 0.6619, 0.3288, 0.6156], ["Ga", 0.836, 0.6616, 0.6112], ["Ga", 0.8337, 0.164, 0.6148], ["N", 0.1631, 0.6622, 0.601], ["N", 0.3315, 0.0, 0.5999], ["N", 0.1568, 0.1578, 0.6006], ["N", 0.3338, 0.4942, 0.6007], ["N", 0.4908, 0.8293, 0.5988], ["N", 0.4961, 0.3294, 0.6009], ["N", 0.67, 0.6691, 0.5991], ["N", 0.8283, 0.9998, 0.5981], ["N", 0.6638, 0.1622, 0.6012], ["N", 0.8284, 0.4907, 0.5991], ["N", 0.0003, 0.8283, 0.5981], ["N", 0.0002, 0.3315, 0.6002], ["Ga", 0.1661, 0.6661, 0.5576], ["Ga", 0.3334, 0.0004, 0.5573], ["Ga", 0.1656, 0.1657, 0.5575], ["Ga", 0.3335, 0.4991, 0.5575], ["Ga", 0.4982, 0.8332, 0.5566], ["Ga", 0.4996, 0.3327, 0.5578], ["Ga", 0.667, 0.6669, 0.5567], ["Ga", 0.8329, 0.0008, 0.5562], ["Ga", 0.6664, 0.1662, 0.5579], ["Ga", 0.8325, 0.498, 0.5568], ["Ga", 0.0006, 0.833, 0.5561], ["Ga", 0.0001, 0.3331, 0.5573], ["N", 0.0, 0.5, 0.5429], ["N", 0.1667, 0.8333, 0.5429], ["N", 0.0, 0.0, 0.5429], ["N", 0.1667, 0.3333, 0.5429], ["N", 0.3333, 0.6667, 0.5429], ["N", 0.3333, 0.1667, 0.5429], ["N", 0.5, 0.5, 0.5429], ["N", 0.6667, 0.8333, 0.5429], ["N", 0.5, 0.0, 0.5429], ["N", 0.6667, 0.3333, 0.5429], ["N", 0.8333, 0.6667, 0.5429], ["N", 0.8333, 0.1667, 0.5429], ["Ga", 0.0, 0.5, 0.5001], ["Ga", 0.1667, 0.8333, 0.5001], ["Ga", 0.0, 0.0, 0.5001], ["Ga", 0.1667, 0.3333, 0.5001], ["Ga", 0.3333, 0.6667, 0.5001], ["Ga", 0.3333, 0.1667, 0.5001], ["Ga", 0.5, 0.5, 0.5001], ["Ga", 0.6667, 0.8333, 0.5001], ["Ga", 0.5, 0.0, 0.5001], ["Ga", 0.6667, 0.3333, 0.5001], ["Ga", 0.8333, 0.6667, 0.5001], ["Ga", 0.8333, 0.1667, 0.5001], ["N", 0.1667, 0.6667, 0.4861], ["N", 0.3333, 1.0, 0.4861], ["N", 0.1667, 0.1667, 0.4861], ["N", 0.3333, 0.5, 0.4861], ["N", 0.5, 0.8333, 0.4861], ["N", 0.5, 0.3333, 0.4861], ["N", 0.6667, 0.6667, 0.4861], ["N", 0.8333, 1.0, 0.4861], ["N", 0.6667, 0.1667, 0.4861], ["N", 0.8333, 0.5, 0.4861], ["N", 0.0, 0.8333, 0.4861], ["N", 1.0, 0.3333, 0.4861], ["Ga", 0.1667, 0.6667, 0.4433], ["Ga", 0.3333, 1.0, 0.4433], ["Ga", 0.1667, 0.1667, 0.4433], ["Ga", 0.3333, 0.5, 0.4433], ["Ga", 0.5, 0.8333, 0.4433], ["Ga", 0.5, 0.3333, 0.4433], ["Ga", 0.6667, 0.6667, 0.4433], ["Ga", 0.8333, 1.0, 0.4433], ["Ga", 0.6667, 0.1667, 0.4433], ["Ga", 0.8333, 0.5, 0.4433], ["Ga", 0.0, 0.8333, 0.4433], ["Ga", 1.0, 0.3333, 0.4433], ["N", 0.0, 0.5, 0.4293], ["N", 0.1667, 0.8333, 0.4293], ["N", 0.0, 0.0, 0.4293], ["N", 0.1667, 0.3333, 0.4293], ["N", 0.3333, 0.6667, 0.4293], ["N", 0.3333, 0.1667, 0.4293], ["N", 0.5, 0.5, 0.4293], ["N", 0.6667, 0.8333, 0.4293], ["N", 0.5, 0.0, 0.4293], ["N", 0.6667, 0.3333, 0.4293], ["N", 0.8333, 0.6667, 0.4293], ["N", 0.8333, 0.1667, 0.4293], ["Ga", 0.0, 0.5, 0.3865], ["Ga", 0.1667, 0.8333, 0.3865], ["Ga", 0.0, 0.0, 0.3865], ["Ga", 0.1667, 0.3333, 0.3865], ["Ga", 0.3333, 0.6667, 0.3865], ["Ga", 0.3333, 0.1667, 0.3865], ["Ga", 0.5, 0.5, 0.3865], ["Ga", 0.6667, 0.8333, 0.3865], ["Ga", 0.5, 0.0, 0.3865], ["Ga", 0.6667, 0.3333, 0.3865], ["Ga", 0.8333, 0.6667, 0.3865], ["Ga", 0.8333, 0.1667, 0.3865], ["N", 0.1667, 0.6667, 0.3725], ["N", 0.3333, 1.0, 0.3725], ["N", 0.1667, 0.1667, 0.3725], ["N", 0.3333, 0.5, 0.3725], ["N", 0.5, 0.8333, 0.3725], ["N", 0.5, 0.3333, 0.3725], ["N", 0.6667, 0.6667, 0.3725], ["N", 0.8333, 1.0, 0.3725], ["N", 0.6667, 0.1667, 0.3725], ["N", 0.8333, 0.5, 0.3725], ["N", 0.0, 0.8333, 0.3725], ["N", 1.0, 0.3333, 0.3725], ["H", 0.3333, 1.0, 0.3502], ["H", 0.1667, 0.1667, 0.3502], ["H", 0.3333, 0.5, 0.3502], ["H", 0.5, 0.8333, 0.3502], ["H", 0.6667, 0.6667, 0.3502], ["H", 0.6667, 0.1667, 0.3502], ["H", 0.8333, 0.5, 0.3502], ["H", 0.0, 0.8333, 0.3502], ["H", 1.0, 0.3333, 0.3502], ["Ga", 0.0033, 0.5034, 0.9995], ["Ga", 0.1723, 0.8377, 0.9999], ["Ga", 0.0001, 0.0006, 0.0014], ["Ga", 0.1673, 0.3363, 0.9988], ["Ga", 0.3365, 0.6702, 0.9972], ["Ga", 0.3373, 0.1715, 0.0085], ["Ga", 0.5031, 0.5046, 0.0013], ["Ga", 0.6697, 0.8377, 0.9991], ["Ga", 0.5039, 0.0064, 0.9985], ["Ga", 0.672, 0.3389, 0.9999], ["Ga", 0.8372, 0.6715, 0.0001], ["Ga", 0.8347, 0.1715, 0.9969], ["N", 0.1725, 0.6706, 0.0136], ["N", 0.3382, 0.0045, 0.0145], ["N", 0.1691, 0.1713, 0.0143], ["N", 0.3335, 0.5027, 0.0133], ["N", 0.5012, 0.8376, 0.0127], ["N", 0.5045, 0.3381, 0.0151], ["N", 0.6704, 0.6717, 0.0142], ["N", 0.8347, 0.0058, 0.0136], ["N", 0.669, 0.1704, 0.0135], ["N", 0.8372, 0.5049, 0.0142], ["N", 0.0049, 0.836, 0.0145], ["N", 0.0019, 0.3348, 0.0133], ["Ga", 0.1677, 0.6666, 0.0561], ["Ga", 0.3342, 0.9983, 0.0576], ["Ga", 0.1649, 0.1676, 0.0576], ["Ga", 0.3326, 0.5008, 0.0561], ["Ga", 0.4998, 0.8334, 0.0557], ["Ga", 0.503, 0.336, 0.0579], ["Ga", 0.668, 0.6683, 0.0566], ["Ga", 0.8324, 0.0012, 0.0562], ["Ga", 0.6674, 0.1669, 0.056], ["Ga", 0.8344, 0.5011, 0.0565], ["Ga", 0.0004, 0.833, 0.0568], ["Ga", 0.9994, 0.3331, 0.056], ["N", 0.0, 0.5, 0.0708], ["N", 0.1667, 0.8333, 0.0708], ["N", 0.0, 0.0, 0.0708], ["N", 0.1667, 0.3333, 0.0708], ["N", 0.3333, 0.6667, 0.0708], ["N", 0.3333, 0.1667, 0.0708], ["N", 0.5, 0.5, 0.0708], ["N", 0.6667, 0.8333, 0.0708], ["N", 0.5, 0.0, 0.0708], ["N", 0.6667, 0.3333, 0.0708], ["N", 0.8333, 0.6667, 0.0708], ["N", 0.8333, 0.1667, 0.0708], ["Ga", 0.0, 0.5, 0.1136], ["Ga", 0.1667, 0.8333, 0.1136], ["Ga", 0.0, 0.0, 0.1136], ["Ga", 0.1667, 0.3333, 0.1136], ["Ga", 0.3333, 0.6667, 0.1136], ["Ga", 0.3333, 0.1667, 0.1136], ["Ga", 0.5, 0.5, 0.1136], ["Ga", 0.6667, 0.8333, 0.1136], ["Ga", 0.5, 0.0, 0.1136], ["Ga", 0.6667, 0.3333, 0.1136], ["Ga", 0.8333, 0.6667, 0.1136], ["Ga", 0.8333, 0.1667, 0.1136], ["N", 0.1667, 0.6667, 0.1276], ["N", 0.3333, 1.0, 0.1276], ["N", 0.1667, 0.1667, 0.1276], ["N", 0.3333, 0.5, 0.1276], ["N", 0.5, 0.8333, 0.1276], ["N", 0.5, 0.3333, 0.1276], ["N", 0.6667, 0.6667, 0.1276], ["N", 0.8333, 1.0, 0.1276], ["N", 0.6667, 0.1667, 0.1276], ["N", 0.8333, 0.5, 0.1276], ["N", 0.0, 0.8333, 0.1276], ["N", 1.0, 0.3333, 0.1276], ["Ga", 0.1667, 0.6667, 0.1704], ["Ga", 0.3333, 1.0, 0.1704], ["Ga", 0.1667, 0.1667, 0.1704], ["Ga", 0.3333, 0.5, 0.1704], ["Ga", 0.5, 0.8333, 0.1704], ["Ga", 0.5, 0.3333, 0.1704], ["Ga", 0.6667, 0.6667, 0.1704], ["Ga", 0.8333, 1.0, 0.1704], ["Ga", 0.6667, 0.1667, 0.1704], ["Ga", 0.8333, 0.5, 0.1704], ["Ga", 0.0, 0.8333, 0.1704], ["Ga", 1.0, 0.3333, 0.1704], ["N", 0.0, 0.5, 0.1844], ["N", 0.1667, 0.8333, 0.1844], ["N", 0.0, 0.0, 0.1844], ["N", 0.1667, 0.3333, 0.1844], ["N", 0.3333, 0.6667, 0.1844], ["N", 0.3333, 0.1667, 0.1844], ["N", 0.5, 0.5, 0.1844], ["N", 0.6667, 0.8333, 0.1844], ["N", 0.5, 0.0, 0.1844], ["N", 0.6667, 0.3333, 0.1844], ["N", 0.8333, 0.6667, 0.1844], ["N", 0.8333, 0.1667, 0.1844], ["Ga", 0.0, 0.5, 0.2272], ["Ga", 0.1667, 0.8333, 0.2272], ["Ga", 0.0, 0.0, 0.2272], ["Ga", 0.1667, 0.3333, 0.2272], ["Ga", 0.3333, 0.6667, 0.2272], ["Ga", 0.3333, 0.1667, 0.2272], ["Ga", 0.5, 0.5, 0.2272], ["Ga", 0.6667, 0.8333, 0.2272], ["Ga", 0.5, 0.0, 0.2272], ["Ga", 0.6667, 0.3333, 0.2272], ["Ga", 0.8333, 0.6667, 0.2272], ["Ga", 0.8333, 0.1667, 0.2272], ["N", 0.1667, 0.6667, 0.2412], ["N", 0.3333, 1.0, 0.2412], ["N", 0.1667, 0.1667, 0.2412], ["N", 0.3333, 0.5, 0.2412], ["N", 0.5, 0.8333, 0.2412], ["N", 0.5, 0.3333, 0.2412], ["N", 0.6667, 0.6667, 0.2412], ["N", 0.8333, 1.0, 0.2412], ["N", 0.6667, 0.1667, 0.2412], ["N", 0.8333, 0.5, 0.2412], ["N", 0.0, 0.8333, 0.2412], ["N", 1.0, 0.3333, 0.2412], ["H", 0.3333, 1.0, 0.2635], ["H", 0.1667, 0.1667, 0.2635], ["H", 0.3333, 0.5, 0.2635], ["H", 0.5, 0.8333, 0.2635], ["H", 0.6667, 0.6667, 0.2635], ["H", 0.6667, 0.1667, 0.2635], ["H", 0.8333, 0.5, 0.2635], ["H", 0.0, 0.8333, 0.2635], ["H", 1.0, 0.3333, 0.2635], ["Y", 0.0492, 0.8603, 0.8665], ["Tb", 0.4691, 0.3286, 0.875], ["O", 0.8449, 0.6836, 0.9594], ["O", 0.6665, 0.3519, 0.9605], ["O", 0.359, 0.668, 0.9566], ["O", 0.6421, 0.8429, 0.6501], ["Tb", 0.2354, 0.6341, 0.7447], ["O", 0.6659, 0.9811, 0.7078], ["O", 0.4315, 0.0035, 0.8067], ["O", 0.5103, 0.5268, 0.898], ["Tb", 0.6939, 0.1525, 0.8064], ["O", 0.1741, 0.84, 0.6541], ["O", 0.5423, 0.5308, 0.654], ["Tb", 0.4245, 0.9757, 0.7553], ["O", 0.8795, 0.9004, 0.8565], ["Y", 0.0251, 0.6921, 0.9351], ["O", 0.0114, 0.6037, 0.7175], ["O", 0.6181, 0.9785, 0.8408], ["O", 0.4513, 0.2971, 0.8264], ["Tb", 0.7333, 0.7355, 0.672], ["Y", 0.4963, 0.8165, 0.6835], ["O", 0.1984, 0.8039, 0.7642], ["Y", 0.4178, 0.9365, 0.8583], ["Y", 0.9823, 0.7687, 0.739], ["Tb", 0.1634, 0.1431, 0.7432], ["O", 0.6666, 0.326, 0.6561], ["O", 0.341, 0.1263, 0.7626], ["Tb", 0.8775, 0.4201, 0.7562], ["O", 0.6706, 0.7453, 0.8139], ["O", 0.8294, 0.1946, 0.9572], ["O", 0.8199, 0.32, 0.7108], ["O", 0.1683, 0.3278, 0.9576], ["O", 0.2958, 0.1481, 0.6551], ["Y", 0.51, 0.8017, 0.807], ["O", 0.1253, 0.972, 0.7117], ["O", 0.2946, 0.7931, 0.9001], ["O", 0.1992, 0.5032, 0.7056], ["O", 0.0125, 0.5144, 0.96], ["Tb", 0.0473, 0.3042, 0.8031], ["O", 0.1914, 0.4311, 0.8985], ["O", 0.5626, 0.4887, 0.7654], ["O", 0.5339, 0.6607, 0.7049], ["O", 0.0089, 0.005, 0.9622], ["Tb", 0.8456, 0.8737, 0.9295], ["Tb", 0.3615, 0.4633, 0.6829], ["O", 0.0898, 0.5083, 0.7809], ["Tb", 0.5153, 0.853, 0.931], ["O", 0.7813, 0.6499, 0.7139], ["Tb", 0.2899, 0.0934, 0.8114], ["Y", 0.8084, 0.0523, 0.7421], ["O", 0.8887, 0.1325, 0.8268], ["O", 0.3291, 0.2995, 0.7158], ["O", 0.3242, 0.8213, 0.7101], ["Y", 0.3205, 0.0072, 0.6843], ["Y", 0.1887, 0.6066, 0.8757], ["O", 0.3512, 0.2091, 0.9167], ["Tb", 0.0045, 0.3283, 0.6863], ["Tb", 0.6651, 0.5132, 0.9327], ["O", 0.0374, 0.6597, 0.8522], ["Y", 0.8027, 0.06, 0.8726], ["O", 0.8293, 0.2576, 0.8926], ["Tb", 0.8179, 0.5006, 0.6835], ["Tb", 0.078, 0.6907, 0.8046], ["O", 0.0672, 0.8894, 0.8154], ["Tb", 0.3205, 0.9928, 0.9232], ["Y", 0.3514, 0.4939, 0.9329], ["O", 0.8498, 0.1763, 0.6549], ["O", 0.8123, 0.3736, 0.8237], ["Y", 0.5066, 0.3022, 0.7398], ["O", 0.6286, 0.9799, 0.7734], ["O", 0.4981, 0.1247, 0.7146], ["O", 0.9334, 0.9355, 0.651], ["O", 0.4809, 0.9893, 0.6556], ["O", 0.6672, 0.8538, 0.8983], ["O", 0.6741, 0.8442, 0.9591], ["Y", 0.668, 0.2045, 0.9293], ["O", 0.1152, 0.1592, 0.7901], ["O", 0.0066, 0.1592, 0.7135], ["Y", 0.1374, 0.1446, 0.9294], ["O", 0.8876, 0.6127, 0.7774], ["O", 0.526, 0.0326, 0.9003], ["O", 0.5007, 0.0177, 0.9578], ["O", 0.6476, 0.3561, 0.8998], ["Y", 0.9988, 0.3534, 0.9274], ["Y", 0.8954, 0.9349, 0.8088], ["O", 0.0027, 0.5343, 0.9034], ["O", 0.2806, 0.0279, 0.8607], ["O", 0.9861, 0.4862, 0.6557], ["O", 0.4361, 0.7014, 0.7643], ["O", 0.3262, 0.7199, 0.8374], ["O", 0.162, 0.3151, 0.6559], ["O", 0.1983, 0.853, 0.9605], ["O", 0.3285, 0.6466, 0.6548], ["O", 0.094, 0.9203, 0.913], ["O", 0.8581, 0.8876, 0.7572], ["Tb", 0.6664, 0.1513, 0.6803], ["O", 0.8469, 0.649, 0.6509], ["Y", 0.0902, 0.0948, 0.6744], ["Y", 0.6254, 0.6859, 0.7487], ["Y", 0.6577, 0.4549, 0.8052], ["O", 0.8854, 0.2336, 0.7716], ["O", 0.6788, 0.5135, 0.8511], ["O", 0.5026, 0.4935, 0.9618], ["Y", 0.6812, 0.6992, 0.8668], ["Tb", 0.8324, 0.4537, 0.8694], ["Tb", 0.1606, 0.6657, 0.6773], ["O", 0.9527, 0.0936, 0.9079], ["O", 0.6558, 0.2923, 0.7719], ["O", 0.8313, 0.6891, 0.9003]]}, "definitions": "The barrier for holes is the channel's valence edge less the insulator's, and that for electrons is the insulator's conduction edge less the channel's. By our own rule, the glass's valence edge passes over one filled level for every 20 anions, which in oxides usually puts it 0.2 to 0.7 eV under the highest, and with nitrogen can put it further. Its conduction edge passes over up to as many empty levels that are spread over fewer than ten atoms.", "run_times": ["r²SCAN and HSE06 on the channel's crystal in our DFT code (4 atoms): 11 s on 16 vCPUs (Intel Xeon).", "melt, quench and vibrations of the glass with PET-MAD, 6 runs (95 atoms): 1,433 to 2,100 s each on 4 vCPUs (AMD EPYC).", "r²SCAN relaxation of the glass in our DFT code, 6 runs (95 atoms): 122 to 414 s each on 16 vCPUs (AMD EPYC, Intel Xeon).", "levels of the glass in our DFT code, once with HSE06 and twice with dielectric-dependent PBE0, 6 runs (95 atoms): 198 to 350 s each on 16 vCPUs (AMD EPYC, Intel Xeon).", "melt and quench of the insulator on the channel with PET-MAD, 10 runs (277 atoms): 621 to 1,674 s each on 16 vCPUs (AMD EPYC, Intel Xeon).", "r²SCAN relaxation of the stack in our DFT code, 10 runs (367 atoms): 305 to 1,172 s each on 16 vCPUs (AMD EPYC, Intel Xeon)."]}